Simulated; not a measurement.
{"series": "Core levels of the products of the adsorption of SiHCl3 on bare silicides and aluminides", "what_changes": "the compound", "about": "These values are gathered from the members' own records, and the series may have further members that aren't given here. A pair of members is compared in the methods that have both. The methods disagree on it if two put it in opposite orders, each by more than any stated margin, and it's otherwise too close to tell if one is within that margin. Signs are counted likewise. A percentage is null where the mean size is within the margin. Agreement between methods doesn't show that they're right.", "quantities": [{"quantity": "Si 2p3/2 binding energy from the Fermi level, in eV", "methods_and_checks": ["Plane-wave PAW DFT in VASP 6.6.1, as the difference of total energies with and without a core hole, corrected on a surface for the hole's periodic images. Each functional takes the same structure, which r²SCAN+rVV10 in our DFT code relaxed, mostly from a learned potential's proposal. Each element's binding energies are tied to one measured line, so the functionals' agreement on their size shows little, and it's their changes between members that test them. The runs have a frozen core, and on our test molecules r²SCAN's 2p shifts of Al, Si, P and S were on average 6 to 7% larger than all-electron PySCF's, by up to 0.6 eV, and some metals' were off by as large a share or more. A small shift whose initial- and final-state parts nearly cancel can be off by a larger one. A member with unlike atoms of an element gives the sort that its note names. Unless the quantity names an element, that atom can be of another element from one member to the next, as the one that binds comes first. Outside metals each face has its own zero, its vacuum level, so a change of binding energy between faces includes that of their potentials, and spectra wouldn't show it as it stands. Members can differ in their site and coverage, and their own records have the known errors."], "members": [{"member": "bare C54-TiSi₂(001)", "note": "2p3/2 of Si in Cl2HSi, bonded to H and 2 Cl, and to Si of the surface; its sort is unchecked against measurements", "r²SCAN": 101.69, "RPBE": 101.58, "PBEsol": 101.6}, {"member": "bare CoSi₂(111), ending in a Si–Co–Si trilayer", "note": "2p3/2 of Si in Cl2Si, bonded to 2 Cl, and to Co and Si of the surface; its sort is unchecked against measurements", "r²SCAN": 101.26, "RPBE": 101.2, "PBEsol": 101.24}, {"member": "bare NiSi(010), in the setting Pnma, whose b is the shortest axis", "note": "2p3/2 of Si in Cl2HSi, bonded to H and 2 Cl, and to Si of the surface; its sort is unchecked against measurements", "r²SCAN": 101.42, "RPBE": 101.34, "PBEsol": 101.34}, {"member": "bare NiAl(110)", "note": "2p3/2 of Si in Cl2HSi, bonded to H and 2 Cl, and to Ni of the surface; its sort is unchecked against measurements", "r²SCAN": 101.01, "RPBE": 100.97, "PBEsol": 100.99}, {"member": "bare RuAl(110)", "note": "2p3/2 of Si in Cl2Si, bonded to 2 Cl, and to 2 Ru of the surface; its sort is unchecked against measurements", "r²SCAN": 100.25, "RPBE": 100.26, "PBEsol": 100.33}], "agreement": {"margin": 0.1, "all methods": {"on_each_member's_sign": {"agree": 5, "disagree": 0}, "on_each_pair's_order": {"agree": 9, "disagree": 0, "too_close_to_tell": 1}}, "RPBE against r²SCAN": {"on_each_member's_sign": {"agree": 5, "disagree": 0}, "on_each_pair's_order": {"agree": 10, "disagree": 0}, "mean_difference": -0.056, "mean_absolute_difference_as_percent_of_the_mean_size": 0.1, "mean_absolute_difference_in_changes_between_members_as_percent_of_their_mean_size": 8.5}, "PBEsol against r²SCAN": {"on_each_member's_sign": {"agree": 5, "disagree": 0}, "on_each_pair's_order": {"agree": 9, "disagree": 0, "too_close_to_tell": 1}, "mean_difference": -0.026, "mean_absolute_difference_as_percent_of_the_mean_size": 0.1, "mean_absolute_difference_in_changes_between_members_as_percent_of_their_mean_size": 12.2}}}, {"quantity": "shift from free SiHCl3's Si bonded to H and 3 Cl, in eV", "methods_and_checks": ["Plane-wave PAW DFT in VASP 6.6.1, as the difference of total energies with and without a core hole, corrected on a surface for the hole's periodic images. Each functional takes the same structure, which r²SCAN+rVV10 in our DFT code relaxed, mostly from a learned potential's proposal. Each element's binding energies are tied to one measured line, so the functionals' agreement on their size shows little, and it's their changes between members that test them. The runs have a frozen core, and on our test molecules r²SCAN's 2p shifts of Al, Si, P and S were on average 6 to 7% larger than all-electron PySCF's, by up to 0.6 eV, and some metals' were off by as large a share or more. A small shift whose initial- and final-state parts nearly cancel can be off by a larger one. A member with unlike atoms of an element gives the sort that its note names. Unless the quantity names an element, that atom can be of another element from one member to the next, as the one that binds comes first. Outside metals each face has its own zero, its vacuum level, so a change of binding energy between faces includes that of their potentials, and spectra wouldn't show it as it stands. Members can differ in their site and coverage, and their own records have the known errors."], "members": [{"member": "bare C54-TiSi₂(001)", "note": "2p3/2 of Si in Cl2HSi, bonded to H and 2 Cl, and to Si of the surface; counted from free SiHCl3's Si bonded to H and 3 Cl; its sort is unchecked against measurements", "r²SCAN": -4.09, "RPBE": -4.08, "PBEsol": -3.94}, {"member": "bare CoSi₂(111), ending in a Si–Co–Si trilayer", "note": "2p3/2 of Si in Cl2Si, bonded to 2 Cl, and to Co and Si of the surface; counted from free SiHCl3's Si bonded to H and 3 Cl; its sort is unchecked against measurements", "r²SCAN": -2.99, "RPBE": -3.06, "PBEsol": -2.94}, {"member": "bare NiSi(010), in the setting Pnma, whose b is the shortest axis", "note": "2p3/2 of Si in Cl2HSi, bonded to H and 2 Cl, and to Si of the surface; counted from free SiHCl3's Si bonded to H and 3 Cl; its sort is unchecked against measurements", "r²SCAN": -3.41, "RPBE": -3.44, "PBEsol": -3.31}, {"member": "bare NiAl(110)", "note": "2p3/2 of Si in Cl2HSi, bonded to H and 2 Cl, and to Ni of the surface; counted from free SiHCl3's Si bonded to H and 3 Cl; its sort is unchecked against measurements", "r²SCAN": -3.71, "RPBE": -3.74, "PBEsol": -3.58}, {"member": "bare RuAl(110)", "note": "2p3/2 of Si in Cl2Si, bonded to 2 Cl, and to 2 Ru of the surface; counted from free SiHCl3's Si bonded to H and 3 Cl; its sort is unchecked against measurements", "r²SCAN": -4.55, "RPBE": -4.48, "PBEsol": -4.25}], "agreement": {"margin": 0.1, "all methods": {"on_each_member's_sign": {"agree": 5, "disagree": 0}, "on_each_pair's_order": {"agree": 10, "disagree": 0}}, "RPBE against r²SCAN": {"on_each_member's_sign": {"agree": 5, "disagree": 0}, "on_each_pair's_order": {"agree": 10, "disagree": 0}, "mean_difference": -0.01, "mean_absolute_difference_as_percent_of_the_mean_size": 1.1, "mean_absolute_difference_in_changes_between_members_as_percent_of_their_mean_size": 8.4}, "PBEsol against r²SCAN": {"on_each_member's_sign": {"agree": 5, "disagree": 0}, "on_each_pair's_order": {"agree": 10, "disagree": 0}, "mean_difference": 0.146, "mean_absolute_difference_as_percent_of_the_mean_size": 3.9, "mean_absolute_difference_in_changes_between_members_as_percent_of_their_mean_size": 14.5}}}, {"quantity": "Cl 2p3/2 binding energy from the Fermi level, in eV", "methods_and_checks": ["Plane-wave PAW DFT in VASP 6.6.1, as the difference of total energies with and without a core hole, corrected on a surface for the hole's periodic images. Each functional takes the same structure, which r²SCAN+rVV10 in our DFT code relaxed, mostly from a learned potential's proposal. Each element's binding energies are tied to one measured line, so the functionals' agreement on their size shows little, and it's their changes between members that test them. The runs have a frozen core, and on our test molecules r²SCAN's 2p shifts of Al, Si, P and S were on average 6 to 7% larger than all-electron PySCF's, by up to 0.6 eV, and some metals' were off by as large a share or more. A small shift whose initial- and final-state parts nearly cancel can be off by a larger one. A member with unlike atoms of an element gives the sort that its note names. Unless the quantity names an element, that atom can be of another element from one member to the next, as the one that binds comes first. Outside metals each face has its own zero, its vacuum level, so a change of binding energy between faces includes that of their potentials, and spectra wouldn't show it as it stands. Members can differ in their site and coverage, and their own records have the known errors."], "members": [{"member": "bare C54-TiSi₂(001)", "note": "2p3/2 of Cl, bonded to Ti of the surface; its sort is unchecked against measurements", "r²SCAN": 198.14, "RPBE": 198.15, "PBEsol": 198.21}, {"member": "bare CoSi₂(111), ending in a Si–Co–Si trilayer", "note": "2p3/2 of Cl, bonded to Si and Co of the surface; its sort is unchecked against measurements", "r²SCAN": 198.79, "RPBE": 198.82, "PBEsol": 198.88}, {"member": "bare NiSi(010), in the setting Pnma, whose b is the shortest axis", "note": "2p3/2 of Cl, bonded to Si of the surface; its sort is unchecked against measurements", "r²SCAN": 198.73, "RPBE": 198.72, "PBEsol": 198.74}, {"member": "bare NiAl(110)", "note": "2p3/2 of Cl, bonded to Al and 2 Ni of the surface; its sort is unchecked against measurements", "r²SCAN": 198.89, "RPBE": 198.91, "PBEsol": 198.96}, {"member": "bare RuAl(110)", "note": "2p3/2 of Cl, bonded to Al and 2 Ru of the surface; its sort is unchecked against measurements", "r²SCAN": 198.84, "RPBE": 198.89, "PBEsol": 198.95}], "agreement": {"margin": 0.1, "all methods": {"on_each_member's_sign": {"agree": 5, "disagree": 0}, "on_each_pair's_order": {"agree": 6, "disagree": 0, "too_close_to_tell": 4}}, "RPBE against r²SCAN": {"on_each_member's_sign": {"agree": 5, "disagree": 0}, "on_each_pair's_order": {"agree": 6, "disagree": 0, "too_close_to_tell": 4}, "mean_difference": 0.02, "mean_absolute_difference_as_percent_of_the_mean_size": 0.0, "mean_absolute_difference_in_changes_between_members_as_percent_of_their_mean_size": 8.7}, "PBEsol against r²SCAN": {"on_each_member's_sign": {"agree": 5, "disagree": 0}, "on_each_pair's_order": {"agree": 6, "disagree": 0, "too_close_to_tell": 4}, "mean_difference": 0.07, "mean_absolute_difference_as_percent_of_the_mean_size": 0.0, "mean_absolute_difference_in_changes_between_members_as_percent_of_their_mean_size": 13.7}}}, {"quantity": "shift from free SiHCl3's Cl bonded to Si, in eV", "methods_and_checks": ["Plane-wave PAW DFT in VASP 6.6.1, as the difference of total energies with and without a core hole, corrected on a surface for the hole's periodic images. Each functional takes the same structure, which r²SCAN+rVV10 in our DFT code relaxed, mostly from a learned potential's proposal. Each element's binding energies are tied to one measured line, so the functionals' agreement on their size shows little, and it's their changes between members that test them. The runs have a frozen core, and on our test molecules r²SCAN's 2p shifts of Al, Si, P and S were on average 6 to 7% larger than all-electron PySCF's, by up to 0.6 eV, and some metals' were off by as large a share or more. A small shift whose initial- and final-state parts nearly cancel can be off by a larger one. A member with unlike atoms of an element gives the sort that its note names. Unless the quantity names an element, that atom can be of another element from one member to the next, as the one that binds comes first. Outside metals each face has its own zero, its vacuum level, so a change of binding energy between faces includes that of their potentials, and spectra wouldn't show it as it stands. Members can differ in their site and coverage, and their own records have the known errors."], "members": [{"member": "bare C54-TiSi₂(001)", "note": "2p3/2 of Cl, bonded to Ti of the surface; counted from free SiHCl3's Cl bonded to Si; its sort is unchecked against measurements", "r²SCAN": -4.7, "RPBE": -4.7, "PBEsol": -4.54}, {"member": "bare CoSi₂(111), ending in a Si–Co–Si trilayer", "note": "2p3/2 of Cl, bonded to Si and Co of the surface; counted from free SiHCl3's Cl bonded to Si; its sort is unchecked against measurements", "r²SCAN": -2.52, "RPBE": -2.63, "PBEsol": -2.51}, {"member": "bare NiSi(010), in the setting Pnma, whose b is the shortest axis", "note": "2p3/2 of Cl, bonded to Si of the surface; counted from free SiHCl3's Cl bonded to Si; its sort is unchecked against measurements", "r²SCAN": -3.16, "RPBE": -3.25, "PBEsol": -3.12}, {"member": "bare NiAl(110)", "note": "2p3/2 of Cl, bonded to Al and 2 Ni of the surface; counted from free SiHCl3's Cl bonded to Si; its sort is unchecked against measurements", "r²SCAN": -2.89, "RPBE": -2.98, "PBEsol": -2.82}, {"member": "bare RuAl(110)", "note": "2p3/2 of Cl, bonded to Al and 2 Ru of the surface; counted from free SiHCl3's Cl bonded to Si; its sort is unchecked against measurements", "r²SCAN": -3.02, "RPBE": -3.04, "PBEsol": -2.84}], "agreement": {"margin": 0.1, "all methods": {"on_each_member's_sign": {"agree": 5, "disagree": 0}, "on_each_pair's_order": {"agree": 9, "disagree": 0, "too_close_to_tell": 1}}, "RPBE against r²SCAN": {"on_each_member's_sign": {"agree": 5, "disagree": 0}, "on_each_pair's_order": {"agree": 9, "disagree": 0, "too_close_to_tell": 1}, "mean_difference": -0.062, "mean_absolute_difference_as_percent_of_the_mean_size": 1.9, "mean_absolute_difference_in_changes_between_members_as_percent_of_their_mean_size": 6.3}, "PBEsol against r²SCAN": {"on_each_member's_sign": {"agree": 5, "disagree": 0}, "on_each_pair's_order": {"agree": 9, "disagree": 0, "too_close_to_tell": 1}, "mean_difference": 0.092, "mean_absolute_difference_as_percent_of_the_mean_size": 2.8, "mean_absolute_difference_in_changes_between_members_as_percent_of_their_mean_size": 9.9}}}, {"quantity": "shift from the substrate's own line, of a surface atom that the species has changed, in eV", "methods_and_checks": ["Plane-wave PAW DFT in VASP 6.6.1, as the difference of total energies with and without a core hole, corrected on a surface for the hole's periodic images. Each functional takes the same structure, which r²SCAN+rVV10 in our DFT code relaxed, mostly from a learned potential's proposal. Each element's binding energies are tied to one measured line, so the functionals' agreement on their size shows little, and it's their changes between members that test them. The runs have a frozen core, and on our test molecules r²SCAN's 2p shifts of Al, Si, P and S were on average 6 to 7% larger than all-electron PySCF's, by up to 0.6 eV, and some metals' were off by as large a share or more. A small shift whose initial- and final-state parts nearly cancel can be off by a larger one. A member with unlike atoms of an element gives the sort that its note names. Unless the quantity names an element, that atom can be of another element from one member to the next, as the one that binds comes first. Outside metals each face has its own zero, its vacuum level, so a change of binding energy between faces includes that of their potentials, and spectra wouldn't show it as it stands. Members can differ in their site and coverage, and their own records have the known errors."], "members": [{"member": "bare C54-TiSi₂(001)", "note": "2p3/2 of surface Ti bonded to 8 Si, and to Cl of the species; its sort is unchecked against measurements", "r²SCAN": 0.58, "RPBE": 0.53, "PBEsol": 0.53}, {"member": "bare CoSi₂(111), ending in a Si–Co–Si trilayer", "note": "2p3/2 of surface Si bonded to 3 Co and 3 Si, and to Cl of the species; its sort is unchecked against measurements", "r²SCAN": 0.26, "RPBE": 0.23, "PBEsol": 0.23}, {"member": "bare NiSi(010), in the setting Pnma, whose b is the shortest axis", "note": "2p3/2 of surface Ni bonded to 4 Si, and to Cl of the species; its sort is unchecked against measurements", "r²SCAN": -0.91, "RPBE": -0.89, "PBEsol": -0.88}, {"member": "bare NiAl(110)", "note": "2p3/2 of surface Ni bonded to 6 Al and 4 Ni, and to Si of the species; its sort is unchecked against measurements", "r²SCAN": 0.68, "RPBE": 0.62, "PBEsol": 0.59}, {"member": "bare RuAl(110)", "note": "3d5/2 of surface Ru bonded to H, 6 Al and 4 Ru, and to Si of the species; its sort is unchecked against measurements", "r²SCAN": 0.29, "RPBE": 0.27, "PBEsol": 0.24}], "agreement": {"margin": 0.1, "all methods": {"on_each_member's_sign": {"agree": 5, "disagree": 0}, "on_each_pair's_order": {"agree": 8, "disagree": 0, "too_close_to_tell": 2}}, "RPBE against r²SCAN": {"on_each_member's_sign": {"agree": 5, "disagree": 0}, "on_each_pair's_order": {"agree": 8, "disagree": 0, "too_close_to_tell": 2}, "mean_difference": -0.028, "mean_absolute_difference_as_percent_of_the_mean_size": 6.6, "mean_absolute_difference_in_changes_between_members_as_percent_of_their_mean_size": 5.4}, "PBEsol against r²SCAN": {"on_each_member's_sign": {"agree": 5, "disagree": 0}, "on_each_pair's_order": {"agree": 8, "disagree": 0, "too_close_to_tell": 2}, "mean_difference": -0.038, "mean_absolute_difference_as_percent_of_the_mean_size": 9.2, "mean_absolute_difference_in_changes_between_members_as_percent_of_their_mean_size": 7.4}}}]}